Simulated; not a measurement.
{"formula": "Sr3V2H2O5", "space_group": "Immm", "property": "band gap", "method": {"name": "HSE06, without phonons or spin–orbit coupling", "program": "dft", "known_error": "In our tests on seven magnetic oxides of Ti or V, HSE06's gap was 0.9 to 2.2 eV wider than the measured one."}, "notes": ["Whether the gap is direct is judged in the zone of the magnetic cell, which is twice as large as the crystal's primitive cell and folds its bands.", "Excitations within a partly filled d shell can absorb light far below this gap.", "The remaining notes are on the crystal's structure and ground state.", "r²SCAN can choose the wrong magnetic order, or give one to a crystal that really has none."], "values": {"band_gap_eV": 2.62, "gap_type": "indirect", "least_direct_gap_eV": 2.73}, "structure": {"cell": {"a": 3.66, "b": 3.908, "c": 20.593}, "sites": [["Sr", "2a", 0, 0, 0], ["Sr", "4i", 0, 0, 0.1861], ["V", "4i", 0, 0, 0.4035], ["O", "2c", 0.5, 0.5, 0], ["O", "4i", 0, 0, 0.3071], ["O", "4j", 0.5, 0, 0.0951], ["H", "4j", 0.5, 0, 0.4037]], "relaxed_in": "r²SCAN", "starting_structure": "a calculated one from the Materials Cloud three-dimensional crystals database, as copied in the data set Massive Atomic Diversity"}, "ground_state": {"method": "r²SCAN", "program": "dft", "energy_above_hull_meV_per_atom": 0, "band_gap_eV": 0.71, "magnetic_order": "antiferromagnetic"}, "run_times": {"this_property": ["HSE06 single point with band energies (24 atoms, 32 k-points, bands at 4 k-points, spin-polarised): 51 s on 16 vCPUs (AMD EPYC)."]}}